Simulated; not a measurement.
{"formula": "K2VBr5", "space_group": "C2", "property": "magnetic ground state among collinear orders", "method": {"name": "r²SCAN+U+rVV10 (U = 1 eV on V)", "program": "dft", "known_error": "On oxides and halides with a U in our tests, it told rightly whether a magnet has a net moment or is an antiferromagnet in 158 of 184, missed measured ordered moments by 0.3 μB on average, and gave an order to 10 of 11 that really have none. Its competing phases and elements may have used any of our builds. Put on one zero, their energies agreed within 0.13 meV per atom in nine of ten, but about one magnetic run in fifty ended in another state."}, "notes": ["The moments are spins alone, and a site's is that within a sphere whose radius is about 0.4 of its atom's shortest bond.", "A label such as Br1 counts that element's sites, in the structure's order.", "In our tests on five chlorides and bromides, the gap in r²SCAN with a U was up to 1.5 eV too narrow."], "caution": "Some of these results are doubtful; see the notes after them.", "values": {"magnetic_order": "antiferromagnetic", "kind_of_order_is_decided_in_this_method": true, "net_moment_μB_per_formula_unit": 0.0, "site_moments_μB": {"V": [1.82, -1.82], "Br1": [0.03, -0.03], "Br2": [0.03, -0.03]}, "list_of_orders": [{"order": "the ground state's order (spins opposed in none of the V–V pairs at 6.69 Å, all at 7.50 Å and all at 7.53 Å)", "energy_meV_per_magnetic_atom": -1.0}, {"order": "spins opposed in all of the V–V pairs at 6.69 Å, half at 7.50 Å and all at 7.53 Å", "energy_meV_per_magnetic_atom": -1.0}, {"order": "spins opposed in none of the V–V pairs at 6.69 Å, none at 7.50 Å and all at 7.53 Å", "energy_meV_per_magnetic_atom": -1.0}, {"order": "spins opposed in all of the V–V pairs at 6.69 Å, half at 7.50 Å and none at 7.53 Å", "energy_meV_per_magnetic_atom": -0.2}, {"order": "parallel spins", "energy_meV_per_magnetic_atom": 0}]}, "structure": {"cell": {"a": 13.434, "b": 6.688, "c": 7.529, "beta": 122.8}, "sites": [["K", "4c", 0.2285, 0, 0.7453], ["V", "2a", 0, -0.0088, 0], ["Br", "2a", 0, 0.3509, 0], ["Br", "4c", 0.014, 0.8065, 0.2866], ["Br", "4c", 0.2304, -0.0062, 0.1992]], "relaxed_in": "r²SCAN+U+rVV10 (U = 1 eV on V)", "starting_structure": "a calculated one from the Alexandria database"}, "ground_state": {"method": "r²SCAN+U+rVV10", "program": "dft", "energy_above_hull_meV_per_atom": 64}, "notes_on_the_results": {"notes": ["By their coarse meshes of k-points, the list's energies can be several meV off.", "Spins are parallel out to 6.69 Å, and opposed in all of the V–V pairs at 7.50 Å and in all at 7.53 Å. With its spins parallel, the net moment is 2.00 μB per formula unit, which counts the spin outside the spheres too.", "This is the lowest state found from seven collinear starts. The list's distances and energies, per V, are from rougher runs with fewer k-points, on the structure relaxed from parallel spins. With the full k-points, and relaxed only where that promised a gain, this state lies 1.0 meV per V below parallel spins. Relaxing this order promised next to no gain, so its structure is the one to which the parallel start relaxed. The list leaves out further states, from −0.2 up.", "The electrons with a U may settle in several states, and this is the lowest that a search found in this cell."]}}